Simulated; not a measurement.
{"formula": "Sr2MgRhO6", "space_group": "I4/m", "property": "phonon spectrum", "method": {"name": "harmonic phonons by finite displacements in r²SCAN", "program": "The DFT code for the forces and phonopy 4.13 for the interpolation, with our own scripts for the force constants and sums", "known_error": "In our tests of r²SCAN on magnetic insulators, mostly with a U, the highest optical frequency at Γ, without any longitudinal shift, was typically 1% from the measured one and at worst 35% (17 crystals), and the entropy, which lacks the spins' part, up to 22% too low (4)."}, "notes": ["The force constants are from frozen waves at 4 distinct wavevectors, on a superlattice that is at least 11 Å across.", "The sums over the modes are given whether or not the crystal survives to each temperature, and leave out anharmonicity, thermal expansion and the spins' part.", "An instability between the calculated wavevectors could be missed, as could a weak one to a uniform strain.", "The Debye temperature is that of a Debye spectrum with the same mean frequency, and can lie far from the usual one, which rests on the sound waves.", "The dispersion's lines are in the reciprocal axes of the conventional cell, and run from Γ up to the wave that doubles the primitive cell. A point with * is interpolated, which is least sure for the lowest branches, and can make a real mode imaginary. Without the LO–TO splitting, its longitudinal modes may be too low at ζ = 0, and any interpolated point is less sure.", "Wavevectors q are in the reciprocal axes of the conventional cell.", "The remaining notes are on the crystal's structure and ground state.", "r²SCAN can choose the wrong magnetic order, or give one to a crystal that really has none."], "caution": "Some of these results are doubtful; see the notes after them.", "values": {"has_imaginary_modes": false, "highest_frequency_cm-1": 759, "optical_frequencies_at_gamma_cm-1": [45, 45, 138, 138, 139, 139, 142, 152, 160, 253, 253, 285, 322, 322, 325, 384, 386, 386, 402, 407, 407, 497, 501, 629, 630, 630, 744], "frequencies_at_zone_boundary_cm-1": {"q = (1/2, 1/2, 0)": [37, 87, 103, 110, 115, 135, 140, 149, 150, 172, 237, 241, 274, 290, 298, 320, 321, 331, 350, 355, 413, 417, 439, 447, 529, 630, 637, 654, 675, 714], "q = (1/2, 0, 1/2)": [81, 86, 98, 108, 110, 115, 156, 158, 163, 169, 195, 200, 240, 298, 316, 326, 329, 340, 370, 380, 383, 388, 438, 439, 568, 574, 589, 598, 722, 748], "q = (0, 0, 1)": [95, 95, 96, 97, 97, 100, 141, 141, 169, 195, 234, 234, 257, 257, 314, 316, 325, 325, 356, 356, 410, 410, 436, 450, 522, 631, 631, 649, 671, 709]}, "dispersion_cm-1": {"(ζ, 0, 0)": {"ζ = 0": [0, 0, 0, 45, 45, 138, 138, 139, 139, 142, 152, 160, 253, 253, 285, 322, 322, 325, 384, 386, 386, 402, 407, 407, 497, 501, 629, 630, 630, 744], "ζ = 1/2*": [88, 93, 100, 110, 114, 117, 140, 158, 160, 175, 177, 205, 256, 300, 301, 328, 333, 346, 365, 368, 389, 395, 426, 456, 546, 572, 594, 633, 693, 755], "ζ = 1": [95, 95, 96, 97, 97, 100, 141, 141, 169, 195, 234, 234, 257, 257, 314, 316, 325, 325, 356, 356, 410, 410, 436, 450, 522, 631, 631, 649, 671, 709]}, "(ζ, ζ, 0)": {"ζ = 0": [0, 0, 0, 45, 45, 138, 138, 139, 139, 142, 152, 160, 253, 253, 285, 322, 322, 325, 384, 386, 386, 402, 407, 407, 497, 501, 629, 630, 630, 744], "ζ = 1/4*": [46, 82, 86, 115, 116, 123, 126, 141, 150, 164, 168, 199, 271, 281, 292, 322, 328, 334, 361, 365, 402, 421, 421, 424, 516, 556, 629, 632, 654, 753], "ζ = 1/2": [37, 87, 103, 110, 115, 135, 140, 149, 150, 172, 237, 241, 274, 290, 298, 320, 321, 331, 350, 355, 413, 417, 439, 447, 529, 630, 637, 654, 675, 714]}, "(0, 0, ζ)": {"ζ = 0": [0, 0, 0, 45, 45, 138, 138, 139, 139, 142, 152, 160, 253, 253, 285, 322, 322, 325, 384, 386, 386, 402, 407, 407, 497, 501, 629, 630, 630, 744], "ζ = 1/2*": [65, 65, 102, 111, 111, 120, 138, 138, 145, 162, 162, 198, 262, 262, 301, 318, 324, 324, 367, 367, 403, 414, 414, 421, 509, 564, 630, 630, 651, 742], "ζ = 1": [95, 95, 96, 97, 97, 100, 141, 141, 169, 195, 234, 234, 257, 257, 314, 316, 325, 325, 356, 356, 410, 410, 436, 450, 522, 631, 631, 649, 671, 709]}}, "density_of_states": {"bin_width_cm-1": 40, "percent_of_modes": [0, 2, 16, 10, 8, 3, 4, 6, 11, 10, 5, 4, 0, 3, 3, 6, 1, 3, 3]}, "mean_frequency_cm-1": 322, "mean_frequency_by_element_cm-1": {"Sr": 122, "Mg": 336, "Rh": 275, "O": 394}, "debye_temperature_of_the_mean_frequency_K": 617, "widest_gap_cm-1": 38, "branch_groups": [{"branches": 24, "range_cm-1": [0, 459], "kinetic_energy_percent": {"O": 52, "Sr": 25, "Mg": 12, "Rh": 11}}, {"branches": 6, "range_cm-1": [497, 759], "kinetic_energy_percent": {"O": 93}}], "zero_point_energy_meV_per_atom": 59.8, "vibrational_free_energy_meV_per_atom": {"50 K": 60, "100 K": 58, "200 K": 47, "298 K": 28, "600 K": -66, "1000 K": -248}, "vibrational_entropy_J_per_K_mol_atoms": {"50 K": 1.5, "100 K": 5.8, "200 K": 14.6, "298 K": 21.9, "600 K": 37.2, "1000 K": 49.5}, "isochoric_heat_capacity_J_per_K_mol_atoms": {"50 K": 3.7, "100 K": 9.1, "200 K": 16.3, "298 K": 19.9, "600 K": 23.4, "1000 K": 24.4}, "isochoric_specific_heat_at_298_K_J_per_g_K": 0.499, "mean_on_site_force_constant_N_per_m": {"Sr": 89, "Mg": 170, "Rh": 638, "O": 179}, "rms_displacement_along_one_axis_at_298_K_Å": {"Sr": 0.086, "Mg": 0.067, "Rh": 0.054, "O": 0.097}, "rms_displacement_along_one_axis_at_0_K_Å": {"Sr": 0.042, "Mg": 0.048, "Rh": 0.029, "O": 0.061}, "rms_displacement_by_axis_at_298_K_Å": {"Sr": {"c": 0.086, "perpendicular to c": 0.087}, "Mg": {"c": 0.066, "perpendicular to c": 0.068}, "Rh": {"c": 0.054, "perpendicular to c": 0.055}, "O": {"c": 0.099, "perpendicular to c": 0.097}}}, "structure": {"cell": {"a": 5.534, "c": 7.923}, "sites": [["Sr", "4d", 0, 0.5, 0.25], ["Mg", "2a", 0, 0, 0], ["Rh", "2b", 0, 0, 0.5], ["O", "4e", 0, 0, 0.2576], ["O", "8h", 0.2241, 0.2914, 0]], "relaxed_in": "r²SCAN", "starting_structure": "a calculated one from the Open Quantum Materials Database"}, "ground_state": {"method": "r²SCAN", "program": "dft", "energy_above_hull_meV_per_atom": 0, "magnetic_order": "antiferromagnetic", "kind_of_order_is_decided_in_this_method": false}, "notes_on_the_results": {"notes": ["No Born charges could be had, so the LO–TO splitting is left out near Γ, and the top of each band of modes may be too low. So may the highest frequency, and any gap between the bands may be too wide or not be real.", "The zone's boundary is listed only where a wave doubles the cell. The softest mode there has 70% of its kinetic energy on O and 30% on Sr. O moves furthest.", "The forces are those of its calculated antiferromagnetic order at 0 K.", "The remaining notes are on the crystal's structure and ground state.", "The crystal's relaxation began in space group R-3 with 10 atoms in the primitive cell, and didn't keep that symmetry, though it ended within 0.03 Å of some that it had lacked.", "The magnetic order is undecided, since the states that were compared may fill their orbitals differently.", "Without a U, the gap in r²SCAN of a compound with moments on an open d shell can be several times too narrow.", "The ground state leaves out spin–orbit coupling, which is strong on Rh, and can change or remove the moments, and with them the order and any gap."]}, "run_times": {"this_property": ["r²SCAN single point, 45 runs (spin-polarised): from 19 s (20 atoms, 256 k-points) to 3.8 min (40 atoms, 128 k-points) on 16 vCPUs, summing to 48 min.", "PBEsol+U single point, 12 runs (20 atoms, spin-polarised): from 14 s (24 k-points, light settings) to 40 s (36 k-points) on 4 vCPUs (Intel Xeon), summing to 5.2 min.", "PBEsol+U search for the lowest filling of the orbitals, 2 runs (20 atoms, 12 k-points, spin-polarised, light settings): 11 to 15 s each on 4 vCPUs (Intel Xeon).", "PBEsol+U relaxation, 2 runs (20 atoms, spin-polarised): 24 s (150 k-points, 7 steps) and 56 s (378 k-points, 2 steps) on 16 vCPUs (Intel Xeon).", "PBEsol+U single point with band energies, 2 runs (20 atoms, 378 k-points, spin-polarised): 41 s (bands at 52 k-points) and 54 s (bands at 455 k-points) on 16 vCPUs (Intel Xeon).", "phonopy, phonon spectrum and thermal properties from given force constants (10 atoms): 5 s on 4 vCPUs (AMD EPYC).", "phonopy, phonon density of states from given force constants (10 atoms): 3 s on 4 vCPUs (AMD EPYC).", "phonopy, phonon dispersion from given force constants (10 atoms): 3 s on 4 vCPUs (AMD EPYC).", "Together these used 14 vCPU-hours."]}}